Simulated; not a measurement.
{"formula": "TaPt2Cu", "space_group": "Pmmn", "property": "orbital make-up of the electronic states", "method": {"name": "r²SCAN, with Löwdin's projections of the states", "program": "our DFT code", "known_error": "In our tests on 61 crystals, our DFT code and VASP agreed within 0.05 eV on a centre and 1 point on a share nine times in ten, but another choice of orbitals often changes a share by 10 to 60% of itself, and typically moves a centre by 0.1 eV, or by 0.3 for an early metal's d and 0.7 for a metal's p."}, "notes": ["Our DFT code projects the states on free atoms' orbitals, made orthogonal by Löwdin's method, and our own script averages over energy, so counts and shares are approximate.", "A shell's centre is the mean energy of the middle 80% of its filled states, over all its element's atoms, and its marks are the means around their 10% and 90% points. Its count includes its share of the bonds, so a formally empty shell has one too.", "Energies are from the Fermi level, and states are counted down to −12 eV, or −17 for Ta 5d. A shell may have gaps between its marks, so its centre is a mean and needn't be a level. Weight in a distant band can pull a mark far out, and the centre too.", "Densities of states are of both spins, and are converged to about 5%, except beside narrow peaks and in dips. Those at the Fermi level are averaged over about 0.1 eV, so beside a steep edge they take in its tail.", "The rest of the states lies in shells that aren't named, such as most elements' outer s, or in no orbital, as between the atoms. Most metals' empty p shells aren't projected on, so their neighbours' counts and shares take in part of that weight.", "These states are calculated without spin–orbit coupling, which would split Pt 5d and Ta 5d."], "structure": {"origin_choice": 2, "cell": {"a": 4.551, "b": 5.493, "c": 4.737}, "sites": [["Ta", "2a", 0.25, 0.25, 0.1615], ["Pt", "4e", 0.25, 0.5013, 0.6815], ["Cu", "2b", 0.25, 0.75, 0.1765]], "relaxed_in": "r²SCAN", "starting_structure": "a calculated one from the Open Quantum Materials Database"}, "values": {"filled_shells": {"Ta 5d": {"electrons_per_atom": 4.0, "centre_eV": -3.72, "lower_mark_eV": -6.7, "upper_mark_eV": -0.8}, "Pt 5d": {"electrons_per_atom": 8.9, "centre_eV": -4.34, "lower_mark_eV": -6.5, "upper_mark_eV": -2.0}, "Cu 3d": {"electrons_per_atom": 9.7, "centre_eV": -3.33, "lower_mark_eV": -5.1, "upper_mark_eV": -2.1}}, "states_at_the_fermi_level_per_eV_per_atom": 0.36, "mean_states_per_eV_per_atom_in_ranges_from_the_fermi_level": {"−1.5 to 0 eV": 0.39, "−0.3 to 0 eV": 0.35, "0 to 0.3 eV": 0.37, "0 to 1.5 eV": 0.52}, "shares_at_the_fermi_level_percent": {"Ta 5d": 45, "Pt 5d": 27, "Cu 3d": 6, "the rest": 22}, "states_at_the_fermi_level_per_eV_per_atom_of_its_element": {"Ta 5d": 0.64, "Pt 5d": 0.19, "Cu 3d": 0.089}}, "ground_state": {"method": "r²SCAN", "program": "our DFT code", "energy_above_hull_meV_per_atom": 0, "magnetic_order": "none"}, "notes_on_the_results": {"notes": ["Within 1.5 eV of the Fermi level the density of states, per eV and atom and averaged over about 0.1 eV, is highest (0.83) at +1.40 eV. Within 1.5 eV of the Fermi level it is lowest (0.30) at −0.50 eV."]}, "run_times": {"this_property": ["Our DFT code, r²SCAN single point with density of states (8 atoms, 448 k-points, 2,520-point k-mesh for the density of states): 25 s on 16 vCPUs (AMD EPYC)."]}}